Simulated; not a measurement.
{"formula": "YZrGa3", "space_group": "Cmcm", "property": "plasma frequency and Fermi velocity", "method": {"name": "r²SCAN", "program": "The DFT code and BoltzTraP2 26.3.1", "known_error": "In our tests on 28 metals, its plasma frequencies missed the measured ones by 13% in the median and were mostly too high, most of all in the magnets Fe and FeSn, at 1.7 and 2.6 times the measured."}, "notes": ["BoltzTraP2 interpolated the bands from 495 irreducible k-points. The sums over the Fermi surface are at 300 K, without spin–orbit coupling. The plasma frequency is Drude's, unscreened. All electrons are taken to have one mean free path λ, which isn't calculated. Correlations that make electrons heavier are left out."], "structure": {"cell": {"a": 4.025, "b": 24.875, "c": 4.019}, "sites": [["Y", "4c", 0, 0.0753, 0.25], ["Zr", "4c", 0, 0.7938, 0.25], ["Ga", "4c", 0, 0.3769, 0.25], ["Ga", "4c", 0, 0.4747, 0.25], ["Ga", "4c", 0, 0.6819, 0.25]], "relaxed_in": "r²SCAN", "starting_structure": "a calculated one from the Alexandria database"}, "values": {"plasma_frequency_eV": 3.29, "rms_fermi_velocity_1e5_m_per_s": 4.71, "resistivity_times_mean_free_path_1e-16_ohm_m2": 22.2, "lowest_plasma_frequency_eV": 1.87, "highest_plasma_frequency_eV": 4.29, "resistivity_times_mean_free_path_along_best_axis_1e-16_ohm_m2": 12.9, "resistivity_times_mean_free_path_along_worst_axis_1e-16_ohm_m2": 64.1}, "ground_state": {"method": "r²SCAN", "program": "dft", "energy_above_hull_meV_per_atom": 28, "magnetic_order": "none"}, "notes_on_the_results": {"notes": ["The plasma frequency is 4.29 eV along c, 3.25 along a and 1.87 along b, with a root mean square of 3.29. On their own k-mesh, these sums have 0.38 states per eV and atom at the Fermi level.", "The resistivity times λ is 12.9 × 10⁻¹⁶ Ω m² along c, 23.8 along a and 64.1 along b, with a harmonic mean of 22.2."]}, "run_times": {"this_property": ["r²SCAN single point with band energies, 5 runs (10 atoms, 240 k-points): from 10 s (bands at 90 k-points) to 21 s (bands at 495 k-points) on 16 vCPUs (AMD EPYC), summing to 82 s.", "BoltzTraP2, band interpolation and Boltzmann transport, 3 runs (10 atoms, 6 bands): from 4 s (90 irreducible k-points) to 4 s (495 irreducible k-points) on 4 vCPUs (AMD EPYC), summing to 12 s.", "Together these used 23 vCPU-minutes."]}}